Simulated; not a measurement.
{"formula": "Ba2Ag3GaGe4", "space_group": "P-4m2", "property": "electric field gradients and quadrupole couplings", "method": {"name": "r²SCAN", "program": "dft", "known_error": "In our tests on 74 crystals, 83 quadrupole couplings of various elements lay typically 10% from the measured ones, and within 25% four times in five, though small ones can be far off."}, "notes": ["The gradients are for atoms at rest. Vzz is the tensor's principal value of largest size. A coupling is the size of eQVzz/h, for the isotope's tabulated quadrupole moment Q (Stone, IAEA, INDC(NDS)-0833, 2021). A site's number counts its element's sites in the structure's order."], "caution": "Some of these results are doubtful; see the notes after them.", "values": {"sites": {"Ba": {"Vzz_1e21_V_per_m2": -3.71, "asymmetry": 0.99, "isotope": "137Ba", "quadrupole_coupling_size_MHz": 21.2, "highest_NQR_line_MHz": 12.2}, "Ag1": {"Vzz_1e21_V_per_m2": -3.51, "asymmetry": 0.0}, "Ag2": {"Vzz_1e21_V_per_m2": -2.38, "asymmetry": 0.01}, "Ga": {"Vzz_1e21_V_per_m2": -3.34, "asymmetry": 0.0, "Vzz_axis": "along c", "isotope": "69Ga", "quadrupole_coupling_size_MHz": 13.8, "highest_NQR_line_MHz": 6.9}, "Ge1": {"Vzz_1e21_V_per_m2": -12.7, "asymmetry": 0.0, "isotope": "73Ge", "quadrupole_coupling_size_MHz": 60.4, "highest_NQR_line_MHz": 10.1}, "Ge2": {"Vzz_1e21_V_per_m2": -12.0, "asymmetry": 0.0, "isotope": "73Ge", "quadrupole_coupling_size_MHz": 57.0, "highest_NQR_line_MHz": 9.5}, "Ge3": {"Vzz_1e21_V_per_m2": 4.8, "asymmetry": 0.93, "isotope": "73Ge", "quadrupole_coupling_size_MHz": 22.8, "highest_NQR_line_MHz": 3.51}}}, "structure": {"cell": {"a": 4.556, "c": 11.07}, "sites": [["Ba", "2g", 0, 0.5, 0.2486], ["Ag", "1a", 0, 0, 0], ["Ag", "2g", 0, 0.5, 0.6281], ["Ga", "1b", 0.5, 0.5, 0], ["Ge", "1c", 0.5, 0.5, 0.5], ["Ge", "1d", 0, 0, 0.5], ["Ge", "2g", 0, 0.5, 0.8693]], "relaxed_in": "r²SCAN", "starting_structure": "a calculated one from the Alexandria database"}, "ground_state": {"method": "r²SCAN", "program": "dft", "energy_above_hull_meV_per_atom": 71, "magnetic_order": "none"}, "notes_on_the_results": {"notes": ["By Löwdin's projections, Ga's p orbital along the axis of Vzz holds 0.69 electrons, and the two across it 0.67 each on average. These counts move charge from anions to cations, so they compare only between sites with like neighbours, and to about 0.03 electron. In our tests an imbalance of under 0.2 electron followed the gradient poorly.", "At Ba, Ag1, Ag2, Ge1, Ge2 and Ge3, a coarser mesh of k-points may change the gradient by up to a quarter, or by 0.04 × 10²¹ V/m² where it is small.", "Where the asymmetry is near 1, Vzz's sign and axis say little."]}, "run_times": {"this_property": ["r²SCAN single point with electric field gradients (10 atoms, 1,620 k-points): 71 s on 16 vCPUs (Intel Xeon).", "r²SCAN single point with electric field gradients (10 atoms, 784 k-points): 1.8 min on 4 vCPUs (Intel Xeon).", "r²SCAN single point (10 atoms, 384 k-points): 93 s on 4 vCPUs (Intel Xeon).", "Together these used 32 vCPU-minutes."]}}